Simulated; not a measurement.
{"formula": "CsNaBe2F6", "space_group": "C2/c", "property": "effective masses", "method": {"name": "r²SCAN without spin–orbit coupling or phonons, as the bare bands' conductivity masses, averaged over each edge's carriers at 300 K", "program": "The DFT code and BoltzTraP2 26.3.1", "known_error": "We have no test on bands as narrow as its holes', whose masses depend strongly on the functional, and whose real carriers often hop as small polarons, while in our tests the electrons' masses of 12 semiconductors were 8% off HSE06's."}, "notes": ["A carrier's mass is the harmonic mean over directions.", "The distance to the next band is the least at one k-point, among the states within 0.1 eV of the edge.", "The remaining notes are on the crystal's structure and ground state.", "The gap of a halide in r²SCAN is typically 25 to 35% too narrow, by our tests."], "structure": {"cell": {"a": 10.218, "b": 10.611, "c": 5.25, "beta": 99.01}, "sites": [["Cs", "4e", 0, 0.1934, 0.25], ["Na", "4e", 0, 0.6, 0.25], ["Be", "8f", 0.2252, 0.0764, 0.8121], ["F", "8f", 0.1245, 0.4323, 0.1387], ["F", "8f", 0.1593, 0.2039, 0.7759], ["F", "8f", 0.1747, 0.004, 0.0502]], "relaxed_in": "r²SCAN", "starting_structure": "a calculated one from the Alexandria database"}, "values": {"electron_mass_mₑ": 0.56, "electron_masses_by_direction_mₑ": {"at 8° from [10−1]": 0.57, "across that direction": 0.56}, "electron_density_of_states_mass_mₑ": 0.55, "effective_density_of_conduction_states_at_300_K_per_cm3": 1e+19, "conduction_bottom_at": "Γ", "distance_to_the_next_conduction_band_eV": 1.85, "hole_mass_mₑ": 3.7, "hole_masses_by_direction_mₑ": {"at 25° from the normal to the ab plane": 1.4, "along b": 14, "along [10−1]": 17}, "hole_density_of_states_mass_mₑ": 5.7, "effective_density_of_valence_states_at_300_K_per_cm3": 3.4e+20, "valence_top_at": "Γ", "distance_to_the_next_valence_band_eV": 0.09}, "ground_state": {"method": "r²SCAN", "program": "dft", "energy_above_hull_meV_per_atom": 35, "magnetic_order": "none"}, "run_times": {"this_property": ["r²SCAN single point with band energies, 5 runs (20 atoms, 36 k-points): from 11 s (bands at 60 k-points) to 42 s (bands at 320 k-points) on 16 vCPUs (Intel Xeon), summing to 1.9 min.", "BoltzTraP2, band interpolation and Boltzmann transport (20 atoms, 7 bands, 597 irreducible k-points): 6 s on 4 vCPUs (Intel Xeon).", "Together these used 31 vCPU-minutes."]}}